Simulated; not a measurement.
{"formula": "BaAgZn2", "space_group": "Cmcm", "property": "Bader charges", "method": {"name": "r²SCAN, with Bader's analysis of the density", "program": "our DFT code", "known_error": "In our tests on over 100 crystals, our DFT code's and VASP's mean charges of an element differed by 0.01 e in the median, and by about 0.3 e at most, in perchlorates, where our DFT code's match a calculation with all the electrons."}, "notes": ["A Bader charge is not an oxidation state: in a salt it's usually smaller, and in an alloy it also counts how the atoms share the space.", "Our own script averages the atoms' charges, and gives any maximum of the density on a bond between two like atoms of a non-metal or metalloid to those atoms.", "Electrons between the atoms, as in an electride, count as an atom's unless the density has a maximum there."], "values": {"mean_charges_e": {"Ba": 1.19, "Ag": -0.69, "Zn": -0.25}, "mean_basin_volumes_Å3": {"Ba": 30.2, "Ag": 23.6, "Zn": 23.3}}, "structure": {"cell": {"a": 4.289, "b": 11.905, "c": 7.86}, "sites": [["Ba", "4c", 0, 0.0435, 0.25], ["Ag", "4c", 0, 0.7719, 0.25], ["Zn", "8f", 0, 0.3161, 0.0605]], "relaxed_in": "r²SCAN", "starting_structure": "a calculated one from the Alexandria database"}, "ground_state": {"method": "r²SCAN", "program": "our DFT code", "energy_above_hull_meV_per_atom": 74, "magnetic_order": "none"}, "run_times": {"this_property": ["Our DFT code, r²SCAN single point with Bader charges (8 atoms, 540 k-points): 55 s on 4 vCPUs (Intel Xeon)."]}}